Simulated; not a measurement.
{"formula": "SrMn2As2", "space_group": "P-3m1", "property": "relaxed structure and ground state", "method": {"name": "LDA", "program": "dft", "in_general": "The crystal is relaxed with density functional theory in a plane-wave PAW code, using LDA, the local density approximation, with spin. DFT starts from a learned potential's guess (PET-MAD or PET-OMat) where that lies near the starting structure, and from the starting structure too where the guess goes far. A few collinear magnetic orders are tried wherever a moment survives, and the relaxation keeps the starting symmetry unless such an order lowers it. All this is at 0 K, for perfectly ordered crystals, without zero-point energy, spin–orbit coupling, a Hubbard U or long-range dispersion forces.", "caveats": ["Its PAW files were made for PBE, and in tests two programs' LDA formation energies typically differed by 0.01 eV per atom, and by 0.02 in oxides."]}, "structure": {"cell": {"a": 3.997, "c": 7.107}, "sites": [["Sr", "1a", 0, 0, 0], ["Mn", "2d", "1/3", "2/3", 0.3929], ["As", "2d", "1/3", "2/3", 0.7184]], "relaxed_in": "LDA", "starting_structure": "a calculated one from the Materials Project", "before_relaxation": {"space_group": "P-3m1", "cell": {"a": 4.076, "c": 7.351}, "sites": [["Sr", "1a", 0, 0, 0], ["Mn", "2d", "1/3", "2/3", 0.3877], ["As", "2d", "1/3", "2/3", 0.718]]}}, "values": {"volume_Å3_per_atom": 19.67, "density_g_per_cm3": 5.87, "formation_energy_eV_per_atom": -0.399, "band_gap_eV": 0.0, "magnetic_order": "antiferromagnetic", "net_spin_moment_μB_per_formula_unit": 0.0, "largest_atomic_spin_moment_μB": 2.74}, "notes_on_the_results": {"notes": ["Relaxed SrMn₂As₂: space group P-3m1, 5 atoms in the primitive cell, 19.67 Å³ per atom, 5.87 g/cm³", "Neighbours: Sr has 6 As at 3.05 Å [SrAs₆ octahedron, angles 82 to 98°]. Mn has 4 As (1 at 2.31 and 3 at 2.44 Å) and 3 Mn at 2.76 Å [MnAs₄ tetrahedron]. As has 4 Mn (1 at 2.31 and 3 at 2.44 Å) and 3 Sr at 3.05 Å. The shortest Sr–Mn distance is 3.62 Å and Sr–Sr 4.00 Å.", "Formation energy: −0.399 eV per atom, from fcc Sr (space group Fm-3m), α-Mn (space group I-43m) and grey As (space group R-3m).", "Magnetism: antiferromagnetic, with no net moment. Spins are opposed in all of the Mn–Mn pairs at 2.76 Å and in none at 4.00 Å. The spins form alternating (001) layers, 1.5 to 5.6 Å apart. The moments within atomic spheres, whose radii are about 0.4 of each atom's shortest bond and so grow with it, are Mn ±2.74 μB.", "This is the lowest state found from 21 collinear starts. On one structure close to the final one, rougher runs with fewer k-points give the states these energies in meV per Mn, by the share of Mn–Mn pairs that are opposed: this order (all at 2.76 Å and all at 6.04 Å), −134; all at 2.76 Å and none at 6.04 Å, −129; 2/3 at 2.76 Å and 1/3 at 6.04 Å, −19.7; none at 2.76 Å and all at 6.04 Å (2.1 μB on Mn), −13.4; parallel (2.1 μB on Mn), 0. With each relaxed and with the full k-points, this state lies 69 meV per Mn below parallel spins. The list leaves out further states, from +22 up.", "Band gap (LDA): none, so it is a metal. The density of states at the Fermi level, averaged over about 0.1 eV, is 0.64 per eV per atom."]}, "run_times": {"this_calculation": ["The learned potential PET-OMat, first guess at the structure, which DFT may not use (5 atoms): 8 s on 4 vCPUs (Intel Xeon).", "LDA single point, 29 runs: from 4 s (5 atoms, 144 k-points, spin-polarised) to 13 s (10 atoms, 250 k-points, spin-polarised, light settings) on 4 vCPUs (AMD EPYC), summing to 3.1 min.", "LDA single point, 5 runs (10 atoms, spin-polarised, light settings): from 5 s to 10 s (both of those: 288 k-points) on 16 vCPUs, summing to 39 s.", "LDA relaxation, 3 runs (5 atoms, 450 k-points, spin-polarised, 6 steps): 9 to 13 s each on 4 vCPUs (AMD EPYC), summing to 34 s.", "LDA relaxation (10 atoms, 200 k-points, spin-polarised, 8 steps): 11 s on 16 vCPUs (AMD EPYC).", "LDA single point with band energies (5 atoms, 1,029 k-points, bands at 320 k-points, spin-polarised): 23 s on 16 vCPUs (Intel Xeon).", "Together these used 35 vCPU-minutes."]}}